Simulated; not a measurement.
{"material": "amorphous Si₆₇Al₃₃ oxynitride with 65% N", "nominal_atomic_percent": {"Al": 13.84, "N": 37.75, "O": 20.32, "Si": 28.09}, "how_its_cells_were_made": "The learned potential PET-MAD-S 1.6 cooled 6 melts of about 100 atoms (starting temperature 3700 to 4300 K) at 81 to 95 K/ps, with its pressure corrected to DFT's, to 45% of their starting temperature, and then to 300 K in a few ps. VASP, in r²SCAN+rVV10 without spin, then relaxed each glass's atoms and volume at 0 K. Springs kept the hot anions from pairing. So fast a quench leaves more disorder than a real glass has, and the composition may really crystallise or unmix.", "cell": "Number 4 of 6. One cell's values scatter about the glass's.", "atoms_in_the_cell": {"Al": 14, "N": 38, "O": 20, "Si": 28}, "structure": {"method": "A learned potential's quench, last relaxed in r²SCAN+rVV10 by our DFT code.", "cubic_cell_side_angstrom": 10.387, "positions_angstrom": {"Al": [[10.13, 1.3, 0.2], [8.13, 0.17, 8.27], [2.77, 7.63, 8.1], [6.85, 2.96, 2.1], [7.98, 6.87, 9.35], [3.39, 5.42, 3.12], [10.1, 4.52, 0.02], [6.47, 5.48, 0.67], [6.65, 5.46, 3.86], [9.92, 3.52, 3.96], [1.7, 5.69, 5.87], [7.99, 2.97, 6.58], [7.49, 0.5, 5.7], [0.78, 6.14, 2.58]], "N": [[7.73, 6.47, 5.17], [4.97, 6.67, 0.8], [2.42, 0.91, 4.26], [3.96, 2.98, 5.37], [2.59, 10.09, 9.49], [0.96, 8.28, 8.08], [6.71, 3.66, 0.43], [10.13, 0.35, 8.85], [2.01, 6.24, 4.08], [9.93, 7.6, 2.18], [7.32, 1.25, 9.46], [7.07, 9.58, 6.98], [2.93, 3.58, 2.93], [7.57, 3.8, 8.11], [6.16, 3.62, 3.64], [6.56, 1.17, 1.73], [4.79, 3.68, 8.27], [5.66, 8.1, 5.56], [1.46, 1.87, 0.91], [5.41, 9.61, 10.22], [0.87, 9.6, 0.64], [3.35, 4.17, 0.32], [7.49, 7.9, 0.45], [4.69, 7.91, 7.92], [7.41, 5.83, 2.28], [5.09, 0.79, 3.96], [3.0, 7.08, 6.25], [5.92, 8.83, 2.56], [4.54, 1.52, 10.04], [0.03, 6.23, 6.26], [7.75, 0.18, 3.95], [3.62, 8.71, 3.91], [9.01, 5.89, 0.1], [2.42, 4.46, 6.92], [8.47, 7.47, 7.77], [8.7, 1.3, 6.81], [0.04, 10.31, 3.36], [5.3, 5.31, 6.58]], "O": [[6.45, 5.89, 9.16], [9.0, 2.42, 2.93], [0.31, 2.77, 7.47], [9.27, 8.65, 5.87], [2.78, 6.6, 9.45], [0.85, 4.6, 9.16], [4.93, 6.31, 3.73], [3.34, 0.01, 1.88], [4.59, 0.11, 7.59], [2.53, 6.23, 1.71], [1.3, 8.77, 4.98], [8.85, 3.98, 5.39], [9.28, 2.87, 10.23], [9.93, 5.28, 3.73], [9.1, 0.19, 1.41], [6.56, 2.09, 5.79], [0.78, 0.48, 6.22], [2.52, 2.53, 8.73], [0.72, 4.41, 1.55], [1.01, 3.05, 4.71]], "Si": [[10.24, 9.25, 1.96], [6.12, 4.72, 8.07], [8.99, 0.78, 3.0], [2.54, 2.65, 4.34], [3.62, 0.02, 3.49], [0.97, 9.51, 9.24], [4.21, 0.04, 9.21], [1.07, 10.35, 4.72], [4.72, 6.91, 6.53], [2.24, 0.33, 0.74], [2.5, 7.77, 4.73], [10.3, 1.24, 7.31], [10.04, 7.69, 7.09], [3.89, 3.01, 9.53], [5.41, 2.43, 4.61], [9.21, 5.67, 5.22], [8.5, 6.85, 1.45], [6.06, 0.83, 0.16], [5.41, 9.18, 7.08], [7.76, 7.94, 6.22], [2.14, 3.43, 1.41], [5.16, 7.99, 3.84], [6.34, 0.08, 2.99], [1.52, 3.65, 8.1], [5.85, 8.22, 0.82], [3.47, 5.98, 0.34], [4.04, 4.02, 6.75], [7.66, 2.94, 9.62]]}}, "density": {"method": "The volume that VASP's r²SCAN+rVV10 gave after the learned potential's quench.", "known_error": "It was 4% from the measured density (root mean square) in 45 oxide glasses and dense films.", "g_per_cm3": 2.99}, "thermal_conductivity": {"method": "Calculated by the harmonic theory of Allen and Feldman, in r²SCAN+rVV10 without spin, by our plane-wave PAW DFT code. That relaxed the cell's atoms again at its volume, to 0.003 eV/Å, and found its force constants by perturbation theory, at 500 eV and Γ. They were interpolated to 4×4×4 wavevectors, with the long-ranged forces of the Born charges. A mode's diffusivity sums its couplings to the others by the heat flux, and we gave that sum's delta function a Gaussian's standard deviation of 1.7 meV, which is four spacings of the lower half of the modes. The modes have Bose–Einstein statistics, and the structure is frozen at every temperature. Anharmonicity, the long free paths of sound waves, any electrons' heat and a film's interfaces are left out.", "known_error": "It usually reads low, and it failed its check on films. For about 55 bulk oxide glasses at room temperature, it gave a median 0.8 of the measured value, and 0.65 to 1.1 for eight in ten. About a quarter of those were measured as diffusivities, which we multiplied by our own heat capacities. For 19 oxide and nitride films the median was 0.8 too, but that range was 0.5 to 1.6, and it predicted the changes between one laboratory's films no better than assuming none. In–Zn and In–Ga–Zn oxides read 0.45 to 0.75, and no oxide of Hf or Zr could be checked. Other temperatures are nearly unchecked, and the cold values can be much lower still, as Si₃N₄'s was at 100 K.", "cautions": ["Some of these results are doubtful; see the notes after them."], "at_300_k_w_per_m_k": 1.36, "along_x_y_and_z_at_300_k_w_per_m_k": [1.43, 1.32, 1.32], "by_temperature_w_per_m_k": {"100 K": 0.525, "150 K": 0.828, "200 K": 1.06, "250 K": 1.23, "300 K": 1.36, "400 K": 1.53, "500 K": 1.63, "600 K": 1.7}, "notes_on_the_results": {"cautions": ["In this cell, some interpolated modes away from Γ are imaginary, and are left out.", "In this cell, halving or doubling the Gaussian changes the value at 100 K by 16%."]}}, "dielectric_response": {"method": "Perturbation theory in r²SCAN+rVV10 by our DFT code, on a shifted 2×2×2 mesh, with the ions' part from the harmonic modes at Γ. One soft mode can dominate that part in a cell.", "known_error": "These weren't themselves checked against measurements. In 356 oxide cells both constants were a median 2% above those of a method in VASP, whose static constant erred by about 25% against measured oxides. That one was 1.6 to 1.8 times too high for five of nine films with much La or Zr, and only 0.4 to 0.6 of the four highest measured constants, those of Nb₂O₅, SrTa₂O₆, LaLuO₃ and a bismuth borate.", "electronic_dielectric_constant": 3.62, "static_dielectric_constant": 8.42, "mean_born_charges_e": {"Al": 2.82, "N": -2.35, "O": -1.99, "Si": 3.21}}, "run_times": ["r²SCAN+rVV10 relaxation, perturbation theory with a field and Allen–Feldman sums in our DFT code (100 atoms): 373 s on 16 vCPUs (AMD EPYC)."]}